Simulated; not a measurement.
{"formula": "C2H14N2O16P4Sc2", "space_group": "P2/c", "property": "refractive index and optical absorption", "method": {"name": "r²SCAN+rVV10 by independent particles, moved to HSE06's gap, without excitons, local fields, phonons or spin–orbit coupling", "program": "dft", "known_error": "In our tests on 54 crystals with direct gaps over 1.2 eV, it missed the refractive index measured below the gap by 3% on average, while Abbe numbers were about a quarter too high, and absorption near the edge was often only half the measured."}, "notes": ["The onsets share the error of HSE06's gap. In our tests on 19 crystals other than halides to which it gave over 6 eV, HSE06 missed the measured gap, mostly an edge of absorption, by 0.65 eV on average, and was usually too narrow.", "Coordinates of k are in the reciprocal axes of the conventional cell.", "The remaining notes are on the crystal's structure and ground state.", "The gap in r²SCAN+rVV10 is typically 20 to 30% too narrow, by our tests."], "values": {"refractive_index_at_long_wavelengths": 1.62, "electronic_permittivity": 2.62, "refractive_index_at_589_nm": 1.63, "refractive_index_at_589_nm_by_polarisation": {"at 52° from a": 1.62, "along b": 1.62, "at 23° from c": 1.66}, "birefringence_at_long_wavelengths": 0.044, "birefringence_at_589_nm": 0.045, "abbe_number": 70, "onset_of_direct_absorption_at_1_per_μm_eV": 7.26, "onset_above_band_gap_eV": 0.05, "onset_of_direct_absorption_at_10_per_μm_eV": 7.48, "direct_absorption_at_589_nm_per_μm": 0, "efficiency_of_an_ideal_solar_cell_0.5_μm_thick_by_direct_absorption_percent": 0.0}, "structure": {"cell": {"a": 9.35, "b": 9.072, "c": 9.912, "beta": 119.68}, "sites": [["N", "4g", 0.1375, 0.2056, 0.1946], ["H", "4g", 0.0578, 0.0132, 0.6694], ["H", "4g", 0.1024, 0.1165, 0.4268], ["H", "4g", 0.1193, 0.2359, 0.0868], ["H", "4g", 0.1371, 0.2997, 0.254], ["H", "4g", 0.2527, 0.1594, 0.2524], ["H", "4g", 0.3952, 0.4098, 0.1316], ["H", "4g", 0.4629, 0.2918, 0.4934], ["Sc", "2e", 0, 0.6185, 0.25], ["Sc", "2f", 0.5, 0.8924, 0.25], ["C", "4g", 0.0125, 0.0943, 0.18], ["P", "4g", 0.234, 0.3994, 0.5633], ["P", "4g", 0.3286, 0.1556, 0.9748], ["O", "4g", 0.1167, 0.3523, 0.6189], ["O", "4g", 0.1447, 0.4405, 0.3905], ["O", "4g", 0.1641, 0.2342, 0.9112], ["O", "4g", 0.3247, 0.4608, 0.1645], ["O", "4g", 0.3433, 0.048, 0.0979], ["O", "4g", 0.3521, 0.0854, 0.8484], ["O", "4g", 0.3614, 0.2792, 0.5891], ["O", "4g", 0.4719, 0.2756, 0.0605]], "relaxed_in": "r²SCAN+rVV10", "starting_structure": "a measured one from the Crystallography Open Database"}, "ground_state": {"method": "r²SCAN+rVV10", "program": "dft", "energy_above_hull_meV_per_atom": 28, "magnetic_order": "none"}, "notes_on_the_results": {"notes": ["Every transition is moved up by 1.50 eV, which makes the least direct gap 7.23 eV, as in HSE06. That is also its band gap, to within 0.02 eV.", "The transition across r²SCAN+rVV10's least direct gap, at a point near k = (0.32, 0, −0.33), is weak: its Kane energy 2|p|²/m is 0.02 eV, as a mean over polarisations. Several states lie at each end, and the Kane energy is summed over those at one end. The first transition at that point whose mean Kane energy is 1 eV or more lies 0.40 eV higher.", "The polarisations' onsets lie close together: their spread, from where one reaches 1 per μm to where all do, is 0.07 eV.", "Up to 14 eV, the mean ε₂, smoothed by 0.1 eV, has peaks of 2.1 at 7.8 eV and 2.9 at 13.4 eV."]}, "run_times": {"this_property": ["HSE06 single point with band energies (80 atoms, 8 k-points, bands at 7 k-points): 45 s on 32 vCPUs (AMD EPYC).", "r²SCAN+rVV10 single point with independent-particle optics (80 atoms, 3×3×3 k-mesh, 384 bands, k·p interpolation between the k-points): 72 s on 16 vCPUs (AMD EPYC).", "r²SCAN+rVV10 single point with independent-particle optics (80 atoms, 3×3×3 k-mesh, 1 k-point for the optics, 155 empty bands): 98 s on 16 vCPUs (Intel Xeon).", "Together these used 69 vCPU-minutes."]}}